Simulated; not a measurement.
{"formula": "Hf2VNi9", "space_group": "P4/mmm", "property": "relaxed structure and formation energy", "method": {"name": "r²SCAN", "program": "dft", "known_error": "On magnetic metals in our tests, it missed measured formation enthalpies by 0.08 eV per atom and volumes by 2% on average. Its competing phases and elements may have used any of our builds. Put on one zero, their energies agreed within 0.13 meV per atom in nine of ten, but about one magnetic run in fifty ended in another state."}, "notes": ["A learned potential took the relaxation's first steps, and DFT finished it. No distortion of lower symmetry was looked for, except any that an order of spins or orbitals brings, so the crystal may be unstable against one.", "The values with spin–orbit coupling rest on a further run, with no atom moved and the spins started along c. All the others leave it out.", "The hull is built from a list of measured and predicted phases of these elements, in the same method. Most of those were relaxed by a learned potential and then loosely by DFT, which in a few left the potential's cell as it was.", "In our tests the cohesive energies of 22 transition metals missed by 0.4 eV per atom on average, and a compound carries its elements' errors in proportion.", "The states at the Fermi level are averaged over about 0.1 eV.", "A label such as Ni1 counts that element's sites, in the structure's order.", "The formation energy is relative to hcp Hf, bcc V and ferromagnetic fcc Ni.", "Our list of phases has no other structure of this formula, so none was compared.", "r²SCAN can give a metal moments that are too large, or that the real one lacks, and can choose the wrong order."], "caution": "Some of these results are doubtful; see the notes after them.", "structure": {"cell": {"a": 3.648, "c": 10.895}, "sites": [["Hf", "2g", 0, 0, 0.3281], ["V", "1a", 0, 0, 0], ["Ni", "1c", 0.5, 0.5, 0], ["Ni", "2e", 0, 0.5, 0.5], ["Ni", "2h", 0.5, 0.5, 0.3288], ["Ni", "4i", 0, 0.5, 0.1567]], "relaxed_in": "r²SCAN", "before_relaxation": {"source": "a calculated one from the Alexandria database", "space_group": "P4/mmm", "cell": {"a": 3.683, "c": 10.993}, "sites": [["Hf", "2g", 0, 0, 0.3279], ["V", "1a", 0, 0, 0], ["Ni", "1c", 0.5, 0.5, 0], ["Ni", "2e", 0, 0.5, 0.5], ["Ni", "2h", 0.5, 0.5, 0.3285], ["Ni", "4i", 0, 0.5, 0.1559]]}}, "values": {"formation_energy_eV_per_atom": -0.35, "energy_above_hull_meV_per_atom": 58, "cohesive_energy_eV_per_atom": 5.29, "band_gap_eV": 0.0, "states_at_fermi_level_per_eV_per_atom": 0.32, "unenhanced_sommerfeld_coefficient_mJ_per_K2_per_mol_of_atoms": 0.76, "density_g_per_cm3": 10.72, "volume_Å3_per_atom": 12.08, "magnetic_order": "ferromagnetic", "kind_of_order_is_decided_in_this_method": false, "net_moment_μB_per_formula_unit": 1.27, "formation_energy_with_spin_orbit_eV_per_atom": -0.355, "band_gap_with_spin_orbit_eV": 0.0, "states_at_fermi_level_with_spin_orbit_per_eV_per_atom": 0.32, "dimensions_of_bonding": 3, "is_polar": false, "nearest_neighbours_Å": {"Ni–Ni": 2.5, "V–Ni": 2.5, "Hf–Ni": 2.58}, "neighbours": {"Hf": "12 Ni (4 at 2.58 and 8 at 2.61 Å) [cuboctahedron]", "V": "12 Ni (8 at 2.50 and 4 at 2.58 Å) [cuboctahedron]", "Ni1": "8 Ni at 2.50 Å and 4 V at 2.58 Å [cuboctahedron]", "Ni2": "8 Ni (4 at 2.58 and 4 at 2.61 Å) and 4 Hf at 2.61 Å [cuboctahedron]", "Ni3": "4 Hf at 2.58 Å and 8 Ni (4 at 2.61 and 4 at 2.62 Å) [cuboctahedron]", "Ni4": "2 V at 2.50 Å, 8 Ni (2 at 2.50, 4 at 2.58 and 2 at 2.62 Å) and 2 Hf at 2.61 Å [cuboctahedron]"}, "shortest_distances_of_other_pairs_Å": {"Hf–V": 3.58, "Hf–Hf": 3.65, "V–V": 3.65}, "lowest_mixture_of_other_formulas": [{"formula": "HfNi3", "space_group": "P6_3/mmc", "share_of_atoms": 0.667, "formation_energy_eV_per_atom": -0.501}, {"formula": "VNi3", "space_group": "I4/mmm", "share_of_atoms": 0.333, "formation_energy_eV_per_atom": -0.223, "structure_is_from": "the Materials Project"}], "energy_above_that_mixture_meV_per_atom": 58}, "notes_on_the_results": {"notes": ["The magnetic order is undecided, since the lowest states are too close to rank with confidence."]}, "run_times": {"relaxation_and_ground_state": ["The learned potential PET-OMat, first guess at the structure, which DFT may not use (12 atoms): 12 s on 4 vCPUs (AMD EPYC).", "r²SCAN single point, 5 runs (12 atoms): from 16 s (324 k-points, light settings) to 58 s (400 k-points, spin-polarised, light settings) on 4 vCPUs (Intel Xeon), summing to 3.3 min.", "r²SCAN single point, 8 runs (spin-polarised): from 8 s (12 atoms, 588 k-points) to 69 s (24 atoms, 294 k-points) on 16 vCPUs, summing to 5.2 min.", "r²SCAN relaxation, 2 runs (spin-polarised): 38 s (12 atoms, 256 k-points, 5 steps) and 1.7 min (24 atoms, 294 k-points, 4 steps) on 16 vCPUs (Intel Xeon).", "r²SCAN single point with band energies (12 atoms, 588 k-points, bands at 156 k-points, spin-polarised): 45 s on 16 vCPUs (Intel Xeon).", "r²SCAN single point with density of states (12 atoms, 128 k-points, 1,024-point k-mesh for the density of states, spin-polarised): 9 s on 16 vCPUs (AMD EPYC).", "r²SCAN+SOC single point with density of states (12 atoms, 128 k-points, 1,024-point k-mesh for the density of states): 1.7 min on 16 vCPUs (Intel Xeon).", "Together these used 2.9 vCPU-hours."]}}